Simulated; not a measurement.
{"formula": "Pr(NH2SO3)3·2H2O", "space_group": "P-1", "property": "band gap under pressure", "method": {"name": "r²SCAN+rVV10, from cells of slightly less and more volume with the shape and atoms relaxed, at 0 K", "program": "our DFT code", "known_error": "In our tests of r²SCAN on nine mostly stiff crystals without moments, the gap's dE/d ln V was on average 1.0 eV from the measured one and its dE/dP 7 meV per GPa, though a soft crystal's error per GPa can be many times that; none of those tests used our PAW files with 4f in the core."}, "notes": ["Its molecules, chains or layers are only weakly bound to one another, so the modulus, and any slope per GPa, is rough.", "With 4f held in the core, the band edges are those of the other electrons, and the real crystal may have a 4f level between them.", "The remaining notes are on the crystal's structure and ground state.", "Pr is calculated as trivalent, with its 4f electrons held in the core, so their moment and levels are left out. Its PAW file is pslibrary's, regenerated with an added f projector that was set by agreement with VASP.", "Pr's filled 4f level can really lie above the anions' bands, and narrow the gap greatly.", "The gap in r²SCAN+rVV10 is usually too narrow, unless a real 4f level lies inside it."], "caution": "Some of these results are doubtful; see the notes after them.", "structure": {"cell": {"a": 7.795, "b": 8.986, "c": 9.219, "alpha": 118.18, "beta": 94.38, "gamma": 92.04}, "sites": [["Pr", "2i", 0.2227, 0.3758, 0.2147], ["N", "2i", 0.2187, 0.9106, 0.2522], ["N", "2i", 0.2356, 0.3257, 0.6946], ["N", "2i", 0.3212, 0.8671, 0.7348], ["H", "2i", 0.1244, 0.9748, 0.3233], ["H", "2i", 0.1361, 0.2376, 0.624], ["H", "2i", 0.1933, 0.444, 0.7527], ["H", "2i", 0.2841, 0.0164, 0.1345], ["H", "2i", 0.3077, 0.0174, 0.9634], ["H", "2i", 0.3182, 0.8974, 0.3232], ["H", "2i", 0.3337, 0.3208, 0.8769], ["H", "2i", 0.3868, 0.7841, 0.7596], ["H", "2i", 0.394, 0.903, 0.6674], ["H", "2i", 0.4882, 0.6554, 0.0129], ["S", "2i", 0.1368, 0.7237, 0.1052], ["S", "2i", 0.1362, 0.7699, 0.6222], ["S", "2i", 0.3945, 0.3221, 0.585], ["O", "2i", 0.0302, 0.2416, 0.9502], ["O", "2i", 0.0362, 0.747, 0.7393], ["O", "2i", 0.0668, 0.8839, 0.5663], ["O", "2i", 0.1159, 0.6085, 0.1761], ["O", "2i", 0.1692, 0.6051, 0.4868], ["O", "2i", 0.2584, 0.6675, 0.9814], ["O", "2i", 0.3142, 0.0879, 0.084], ["O", "2i", 0.3223, 0.2853, 0.4193], ["O", "2i", 0.3865, 0.3388, 0.9851], ["O", "2i", 0.4809, 0.4936, 0.6794], ["O", "2i", 0.4999, 0.1897, 0.5783]], "relaxed_in": "r²SCAN+rVV10", "starting_structure": "a calculated one from the Open Quantum Materials Database"}, "values": {"gap_slope_with_pressure_meV_per_GPa": 105, "gap_slope_with_log_volume_eV": -2.74, "least_direct_gap_slope_with_log_volume_eV": null, "hydrostatic_bulk_modulus_GPa": 26.0}, "ground_state": {"method": "r²SCAN+rVV10", "program": "our DFT code", "energy_above_hull_meV_per_atom": 81, "band_gap_eV": 6.16, "magnetic_order_without_4f_moments": "none"}, "notes_on_the_results": {"notes": ["With 2% less and more volume (steps of 0.02 in ln V), and the shape and atoms relaxed, the pressure changes by +0.56 and −0.48 GPa, which is a bulk modulus of 26.0 GPa. Each 1% of volume changes a by 0.32%, b by 0.53% and c by 0.17%, and the angles too.", "The r²SCAN+rVV10 gap changes by +56 meV when squeezed and by −54 meV when stretched, so dE/d ln V is −2.74 eV and dE/dP is 105.5 meV per GPa.", "The least direct gap changes by +40 meV when squeezed and by −49 meV when stretched. Those make no single slope. The squeezed side alone gives a dE/d ln V of −1.99 eV and the stretched side −2.47, and neither counts as a result."]}, "run_times": {"this_property": ["Our DFT code, r²SCAN+rVV10 relaxation in a fixed cell, 9 runs (56 atoms, 80 k-points): from 57 s (1 step) to 4.9 min (8 steps) on 16 vCPUs (Intel Xeon), summing to 27 min.", "Our DFT code, r²SCAN+rVV10 single point with band energies, 3 runs (56 atoms, 3×3×3 k-mesh): from 41 s (bands at 64 k-points) to 48 s (bands at 61 k-points) on 16 vCPUs (Intel Xeon), summing to 2.2 min.", "Together these used 7.8 vCPU-hours."]}}